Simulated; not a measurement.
{"formula": "Ag2GeO3", "space_group": "Cmc2_1", "property": "Seebeck coefficient against doping and temperature", "of": {"carriers": "holes"}, "method": {"name": "Boltzmann equation at a constant relaxation time, on HSE06's bands with spin–orbit coupling, as our own script fitted them to its levels and r²SCAN's", "program": "The DFT code and BoltzTraP2 26.3.1", "known_error": "In our tests on 16 doped crystals with gaps under 1 eV in r²SCAN, it missed 66 measured coefficients by 20 μV/K in the median, and nine in ten by under 70."}, "notes": ["BoltzTraP2 interpolated the bands from 164 k-points that symmetry leaves distinct, and misses further points near the edges by about 2 meV.", "Each mass is that of one parabolic band with as many holes and the same conductivity or Seebeck coefficient.", "The values without an axis are for grains of all orientations side by side.", "While one sign of carrier conducts, the coefficient depends on how the relaxation time changes with energy, and not on its length. The second set of values has scattering in proportion to the density of states, which in doped crystals missed measurements by more, nearly always falling short, and sometimes had the wrong sign.", "Doping only moves the Fermi level in the static crystal's bands, which is crude at 10²¹ per cm³. Phonon drag and polarons are left out, and whether the crystal can be so doped or so heated isn't calculated.", "The remaining notes are on the crystal's structure and ground state.", "r²SCAN puts Cu's and Ag's filled d levels too high, so such a compound's gap is typically 0.8 to 1.5 eV too narrow, and can close."], "caution": "Some of these results are doubtful; see the notes after them.", "values": {"net_doping_per_cm3": [1e+18, 1e+19, 1e+20, 1e+21], "seebeck_coefficient_microvolt_per_K": {"300 K": [597, 400, 215, 93], "600 K": [722, 524, 330, 164], "900 K": [721, 592, 396, 211]}, "seebeck_coefficient_with_scattering_by_density_of_states_microvolt_per_K": {"300 K": [522, 326, 145, 26], "600 K": [628, 431, 238, 78], "900 K": [-89, 486, 305, 130]}, "seebeck_coefficient_by_axis_microvolt_per_K": {"a": {"300 K": [602, 405, 218, 90], "600 K": [718, 520, 325, 154], "900 K": [747, 580, 384, 197]}, "b": {"300 K": [582, 385, 202, 99], "600 K": [720, 522, 330, 172], "900 K": [652, 594, 399, 216]}, "c": {"300 K": [598, 400, 215, 98], "600 K": [735, 538, 345, 184], "900 K": [718, 616, 421, 238]}}, "conductivity_over_relaxation_time_1e18_per_ohm_m_s": {"300 K": [0.013, 0.13, 1.2, 10], "600 K": [0.01, 0.1, 1.0, 9.1], "900 K": [0.0091, 0.087, 0.86, 7.9]}, "conductivity_over_relaxation_time_by_axis_1e18_per_ohm_m_s": {"a": {"300 K": [0.022, 0.22, 2.2, 19], "600 K": [0.018, 0.18, 1.8, 16], "900 K": [0.015, 0.15, 1.5, 13]}, "b": {"300 K": [0.0079, 0.078, 0.72, 5.3], "600 K": [0.0059, 0.059, 0.58, 5.1], "900 K": [0.0054, 0.049, 0.49, 4.5]}, "c": {"300 K": [0.0083, 0.082, 0.79, 6.7], "600 K": [0.007, 0.07, 0.69, 6.4], "900 K": [0.0068, 0.064, 0.64, 6.1]}}, "undoped_seebeck_coefficient_microvolt_per_K": {"600 K": -780, "900 K": -544}, "undoped_seebeck_coefficient_with_scattering_by_density_of_states_microvolt_per_K": {"600 K": -1008, "900 K": -675}, "undoped_seebeck_coefficient_by_axis_microvolt_per_K": {"a": {"600 K": -482, "900 K": -359}, "b": {"600 K": -928, "900 K": -642}, "c": {"600 K": -879, "900 K": -592}}, "undoped_conductivity_over_relaxation_time_1e18_per_ohm_m_s": {"600 K": 6.1e-05, "900 K": 0.0057}, "undoped_conductivity_over_relaxation_time_by_axis_1e18_per_ohm_m_s": {"a": {"600 K": 5.4e-05, "900 K": 0.0049}, "b": {"600 K": 6.8e-05, "900 K": 0.0065}, "c": {"600 K": 6e-05, "900 K": 0.0057}}, "undoped_carriers_of_each_sign_per_cm3": {"600 K": 730000000000000.0, "900 K": 7.1e+16}, "fermi_level_below_the_valence_band_top_eV": {"300 K": [-0.11, -0.05, 0.02, 0.13], "600 K": [-0.29, -0.18, -0.05, 0.1], "900 K": [-0.51, -0.33, -0.15, 0.05]}, "conductivity_mass_in_electron_masses": {"300 K": [2.2, 2.2, 2.3, 2.8], "600 K": [2.7, 2.7, 2.7, 3.1], "900 K": [3.2, 3.2, 3.3, 3.6]}, "seebeck_mass_in_electron_masses": {"300 K": [2.2, 2.2, 2.3, 3.3], "600 K": [2.9, 2.9, 3.0, 3.5], "900 K": [3.3, 3.3, 3.4, 3.5]}, "highest_power_factor_over_relaxation_time_1e10_W_per_m_K2_s": {"300 K": 8.8, "600 K": 24, "900 K": 35}, "doping_at_that_power_factor_per_cm3": {"300 K": 1e+21, "600 K": 1e+21, "900 K": 1e+21}, "seebeck_coefficient_at_that_power_factor_microvolt_per_K": {"300 K": 93, "600 K": 164, "900 K": 211}, "with_a_coefficient_of_at_least_100_microvolt_per_K": {"highest_power_factor_over_relaxation_time_1e10_W_per_m_K2_s": {"300 K": 8.4}, "doping_at_that_power_factor_per_cm3": {"300 K": 8e+20}, "seebeck_coefficient_at_that_power_factor_microvolt_per_K": {"300 K": 101}}, "gap_of_these_bands_eV": 1.18}, "structure": {"cell": {"a": 9.841, "b": 6.78, "c": 5.134}, "sites": [["Ag", "8b", 0.1498, 0.093, 0], ["Ge", "4a", 0, 0.3605, 0.502], ["O", "4a", 0, 0.4026, 0.1563], ["O", "8b", 0.1485, 0.2372, 0.5809]], "relaxed_in": "r²SCAN", "starting_structure": "a calculated one from the Open Quantum Materials Database"}, "ground_state": {"method": "r²SCAN", "program": "dft", "energy_above_hull_meV_per_atom": 41, "magnetic_order": "none"}, "notes_on_the_results": {"notes": ["The bands are r²SCAN's, corrected by a fit to HSE06's own levels at 42 k-points. Near the edges the fit misses a point that is left out of it by about 6 meV, on average.", "The bands have a gap of 1.18 eV, against a gap of 0.23 eV in r²SCAN with spin–orbit coupling.", "Within 0.3 eV of their top, the valence bands have maxima at a point near k = (1, 0.14, 0) (2 valleys, in one spin–orbit branch), at a point near k = (1, 0.08, 0.01) (one valley, in one spin–orbit branch, 0.14 eV lower) and at the zone-boundary point k = (1, 0, 0) (one valley, in one spin–orbit branch, 0.16 eV lower). Here k is in the reciprocal axes of the conventional cell. Valleys with a barrier of under 15 meV between them count as one. Where the coupling parts the spins, a valley that is named for a point may lie beside it.", "The undoped crystal's own electrons and holes change the coefficient by 10 μV/K or more up to 10¹⁸ per cm³ at 900 K, and the second set's often at heavier doping and lower temperature too. Those values hang on the gap, and on giving electrons and holes the same relaxation time.", "The undoped values hang on the gap, and the coefficient above all on the assumption that electrons and holes have the same relaxation time. At 600 and 900 K they hold only for a perfect crystal, since a real one's defects can outnumber so few carriers. At 600 K the coefficient can be tens of μV/K off, since the sums count no state over 18 kT from the Fermi level. At 300 K the gap is too wide for the sums to give them.", "The highest power factor is sought among the dopings of 10¹⁷ to 10²¹ per cm³ that give the coefficient the carriers' own sign, and leave the Fermi level within 0.5 eV of the gap. At 300, 600 and 900 K it is still rising at one of those limits. At 300 K its coefficient is under 100 μV/K in size, so the carriers' own conduction of heat would leave a poor thermoelectric.", "The remaining notes are on the crystal's structure and ground state.", "Another structure of this formula, one from the Materials Project in space group P2_12_12_1, lies 26 meV per atom below the crystal."]}, "run_times": {"this_property": ["r²SCAN+SOC single point with band energies, 6 runs (12 atoms, 96 k-points): from 15 s (bands at 12 k-points) to 29 s (bands at 58 k-points) on 16 vCPUs (AMD EPYC), summing to 2.2 min.", "Gaussian-process model of a hybrid's correction to the bands, 3 runs: 1 to 2 s each on 4 vCPUs (AMD EPYC), summing to 4 s.", "HSE06+SOC single point with band energies, 3 runs (12 atoms, 36 k-points, light settings): from 1.9 min (bands at 9 k-points) to 2.0 min (bands at 12 k-points) on 16 vCPUs (AMD EPYC), summing to 5.9 min.", "BoltzTraP2, band interpolation and Boltzmann transport (12 atoms, 14 bands, 164 irreducible k-points): 6 s on 4 vCPUs (AMD EPYC).", "BoltzTraP2, band interpolation and search for valleys (12 atoms, 14 bands, 164 irreducible k-points): 3 s on 4 vCPUs (AMD EPYC).", "Together these used 2.2 vCPU-hours."]}}